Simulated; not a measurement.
{"formula": "SrCoF5", "space_group": "C2/c", "property": "magnetic ground state among collinear orders", "method": {"name": "r²SCAN+U (U = 2.3 eV on Co)", "program": "dft", "known_error": "On oxides and halides with a U in our tests, it told rightly whether a magnet has a net moment or is an antiferromagnet in 158 of 184, missed measured ordered moments by 0.3 μB on average, and gave an order to 10 of 11 that really have none. Its competing phases and elements may have used one too. Put on one zero, their energies agreed within 0.13 meV per atom in nine of ten, but about one magnetic run in fifty ended in another state."}, "notes": ["The moments are spins alone, and a site's is that within a sphere whose radius is about 0.4 of its atom's shortest bond.", "A label such as F2 counts that element's sites, in the structure's order.", "In our tests on five chlorides and bromides, the gap in r²SCAN with a U was up to 1.5 eV too narrow. We have tested no fluoride, whose gap may be several eV too narrow."], "caution": "Some of these results are doubtful; see the notes after them.", "values": {"magnetic_order": "antiferromagnetic", "kind_of_order_is_decided_in_this_method": true, "net_moment_μB_per_formula_unit": 0.0, "site_moments_μB": {"Co": [3.1, -3.1], "F2": [0.08, -0.08], "F3": [0.16, -0.16]}, "list_of_orders": [{"order": "the ground state's order (spins opposed in all of the Co–Co pairs at 3.91 Å, half at 5.74 Å and none at 6.70 Å)", "energy_meV_per_magnetic_atom": -34}, {"order": "spins opposed in all of the Co–Co pairs at 3.91 Å, half at 5.74 Å and all at 6.70 Å", "energy_meV_per_magnetic_atom": -34}, {"order": "spins opposed in half of the Co–Co pairs at 3.91 Å, half at 5.74 Å and all at 6.70 Å", "energy_meV_per_magnetic_atom": -17.3}, {"order": "spins opposed in half of the Co–Co pairs at 3.91 Å, 3/4 at 5.74 Å and none at 6.70 Å", "energy_meV_per_magnetic_atom": -16.9}, {"order": "parallel spins", "energy_meV_per_magnetic_atom": 0}]}, "structure": {"cell": {"a": 9.311, "b": 6.69, "c": 7.828, "beta": 114.82}, "sites": [["Sr", "4e", 0, 0.4514, 0.25], ["Co", "4a", 0, 0, 0], ["F", "4e", 0, 0.0664, 0.25], ["F", "8f", 0.0124, 0.2887, 0.9728], ["F", "8f", 0.2151, 0.0189, 0.6098]], "relaxed_in": "r²SCAN+U (U = 2.3 eV on Co)", "starting_structure": "a calculated one from the Alexandria database"}, "ground_state": {"method": "r²SCAN+U", "program": "dft", "energy_above_hull_meV_per_atom": 0}, "notes_on_the_results": {"notes": ["By their coarse meshes of k-points, the list's energies can be several meV off.", "Learned potentials relaxed some other structures of this formula and put them higher, and DFT didn't calculate them, so one may still be lower.", "Spins are opposed in all of the Co–Co pairs at 3.91 Å. The spins form alternating (001) layers, 3.6 Å apart. The pairs that F bridges at over 140° are Co–F–Co at 3.91 Å (154°), all opposed.", "This is the lowest state found from ten collinear starts. The list's distances and energies, per Co, are from rougher runs with fewer k-points, on the structure relaxed from parallel spins. With the two compared states relaxed and with the full k-points, this state lies 35 meV per Co below parallel spins. The list leaves out further states, from −16.9 up.", "The electrons with a U may settle in several states, and this is the lowest that a search found in this cell."]}}